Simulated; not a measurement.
{"formula": "NaLiCaBr4", "space_group": "Imma", "property": "effective masses", "method": {"name": "r²SCAN+rVV10 without spin–orbit coupling or phonons, as the bare bands' conductivity masses, averaged over each edge's carriers at 300 K", "program": "The DFT code and BoltzTraP2 26.3.1", "known_error": "In our tests against HSE06 with spin–orbit coupling, r²SCAN's mean masses were 8% off for the electrons of 12 semiconductors and 13% off for the holes of nine, which were mostly too light."}, "notes": ["A carrier's mass is the harmonic mean over directions.", "The distance to the next band is the least at one k-point, among the states within 0.1 eV of the edge.", "A density-of-states mass gives the effective density of states at 300 K, and can lie under the conductivity mass where a band isn't parabolic.", "The remaining notes are on the crystal's structure and ground state.", "The gap of a halide in r²SCAN+rVV10 is typically 25 to 35% too narrow, by our tests."], "values": {"electron_mass_mₑ": 0.77, "electron_masses_by_direction_mₑ": {"along a": 0.62, "along b": 0.63, "along c": 1.5}, "electron_density_of_states_mass_mₑ": 0.67, "effective_density_of_conduction_states_at_300_K_per_cm3": 1.4e+19, "conduction_bottom_at": "Γ", "distance_to_the_next_conduction_band_eV": 0.09, "hole_mass_mₑ": 1.8, "hole_masses_by_direction_mₑ": {"along a": 0.72, "along c": 4.2, "along b": 28}, "hole_density_of_states_mass_mₑ": 3.5, "effective_density_of_valence_states_at_300_K_per_cm3": 1.6e+20, "valence_top_at": "Γ", "distance_to_the_next_valence_band_eV": 0.0}, "structure": {"cell": {"a": 8.132, "b": 8.394, "c": 11.669}, "sites": [["Na", "4c", 0.25, 0.25, 0.25], ["Li", "4e", 0, 0.25, 0.6393], ["Ca", "4a", 0, 0, 0], ["Br", "8h", 0, 0.0036, 0.2451], ["Br", "8i", 0.2466, 0.25, 0.9985]], "relaxed_in": "r²SCAN+rVV10", "starting_structure": "a calculated one from the Alexandria database"}, "ground_state": {"method": "r²SCAN+rVV10", "program": "dft", "energy_above_hull_meV_per_atom": 12, "magnetic_order": "none"}, "run_times": {"this_property": ["r²SCAN+rVV10 single point with band energies, 5 runs (14 atoms, 3×3×3 k-mesh): from 7 s (bands at 27 k-points) to 28 s (bands at 320 k-points) on 16 vCPUs (Intel Xeon), summing to 89 s.", "r²SCAN+rVV10 single point with band energies (14 atoms, 3×3×3 k-mesh, bands at 4 k-points): 11 s on 4 vCPUs (Intel Xeon).", "BoltzTraP2, band interpolation and Boltzmann transport (14 atoms, 11 bands, 427 irreducible k-points): 9 s on 4 vCPUs (AMD EPYC).", "Together these used 25 vCPU-minutes."]}}